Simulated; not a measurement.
{"formula": "LaBi4Fe5O15", "space_group": "P1", "property": "Bader charges", "method": {"name": "r²SCAN+U (U = 2.5 eV on Fe), with Bader's analysis of the density", "program": "our DFT code", "known_error": "In our tests on over 100 crystals, our DFT code's and VASP's mean charges of an element differed by 0.01 e in the median, and by about 0.3 e at most, in perchlorates, where our DFT code's match a calculation with all the electrons."}, "notes": ["A Bader charge is not an oxidation state: in a salt it's usually smaller, and in an alloy it also counts how the atoms share the space.", "Our own script averages the atoms' charges, and gives any maximum of the density on a bond between two like atoms of a non-metal or metalloid to those atoms.", "The values leave out spin–orbit coupling.", "The remaining notes are on the crystal's structure and ground state.", "In our tests on oxides, the gap in r²SCAN with a U missed measured ones by 0.5 eV on average, and was about as often too wide as too narrow.", "r²SCAN+U can choose the wrong magnetic order, or give one to a crystal that really has none."], "structure": {"cell": {"a": 5.581, "b": 5.618, "c": 23.054, "alpha": 83.11, "beta": 89.95, "gamma": 60.25}, "sites": [["La", "1a", -0.005, 0.0124, 0], ["La", "1a", 0.3921, 0.2178, 0.1974], ["Bi", "1a", 0.1249, 0.759, 0.3022], ["Bi", "1a", 0.2207, 0.555, 0.6015], ["Bi", "1a", 0.3164, 0.3595, 0.9023], ["Bi", "1a", 0.5235, 0.9552, 0.5014], ["Bi", "1a", 0.6234, 0.7539, 0.8025], ["Bi", "1a", 0.7186, 0.5631, 0.103], ["Bi", "1a", 0.822, 0.3551, 0.401], ["Bi", "1a", 0.9228, 0.1555, 0.7014], ["Fe", "1a", 0.0378, 0.9291, 0.1471], ["Fe", "1a", 0.1339, 0.7336, 0.4463], ["Fe", "1a", 0.2323, 0.5342, 0.7465], ["Fe", "1a", 0.3264, 0.348, 0.0456], ["Fe", "1a", 0.4329, 0.1308, 0.3456], ["Fe", "1a", 0.5328, 0.9335, 0.6465], ["Fe", "1a", 0.635, 0.7318, 0.9475], ["Fe", "1a", 0.7267, 0.5525, 0.2464], ["Fe", "1a", 0.8323, 0.3336, 0.5462], ["Fe", "1a", 0.9318, 0.133, 0.846], ["O", "1a", 0.0149, 0.5396, 0.9809], ["O", "1a", 0.0325, 0.3952, 0.3081], ["O", "1a", 0.0698, 0.4011, 0.8091], ["O", "1a", 0.1006, 0.6617, 0.0929], ["O", "1a", 0.1235, 0.1652, 0.0819], ["O", "1a", 0.1273, 0.8818, 0.7893], ["O", "1a", 0.2099, 0.1753, 0.5816], ["O", "1a", 0.2252, 0.005, 0.9096], ["O", "1a", 0.2711, -0.0004, 0.4087], ["O", "1a", 0.2895, 0.2821, 0.6895], ["O", "1a", 0.3118, 0.7756, 0.6814], ["O", "1a", 0.3273, 0.482, 0.3891], ["O", "1a", 0.4195, 0.7478, 0.1797], ["O", "1a", 0.4289, 0.5998, 0.5088], ["O", "1a", 0.4918, 0.8772, 0.2897], ["O", "1a", 0.4863, 0.5787, 0.0076], ["O", "1a", 0.5116, 0.3759, 0.2802], ["O", "1a", 0.5327, 0.0741, 0.99], ["O", "1a", 0.6102, 0.3757, 0.7818], ["O", "1a", 0.6351, 0.1952, 0.1079], ["O", "1a", 0.6704, 0.1995, 0.6088], ["O", "1a", 0.6933, 0.4761, 0.8905], ["O", "1a", 0.7216, 0.9702, 0.8832], ["O", "1a", 0.7266, 0.6815, 0.5895], ["O", "1a", 0.81, 0.9768, 0.3813], ["O", "1a", 0.8263, 0.8005, 0.7094], ["O", "1a", 0.8907, 0.082, 0.4892], ["O", "1a", 0.8968, 0.7751, 0.2086], ["O", "1a", 0.9136, 0.5759, 0.4815], ["O", "1a", 0.929, 0.2787, 0.1891]], "relaxed_in": "r²SCAN+U (U = 2.5 eV on Fe)", "starting_structure": "a calculated one from the Materials Project"}, "values": {"mean_charges_e": {"La": 2.18, "Bi": 1.95, "Fe": 1.89, "O": -1.29}, "mean_basin_volumes_Å3": {"La": 17.9, "Bi": 17.6, "Fe": 7.6, "O": 12.3}}, "ground_state": {"method": "r²SCAN+U", "program": "our DFT code", "energy_above_hull_meV_per_atom": 9, "magnetic_order": "ferrimagnetic"}, "notes_on_the_results": {"notes": ["The remaining notes are on the crystal's structure and ground state.", "Its opposed Fe moments are equal, as in an antiferromagnet, and it counts as ferrimagnetic only because no symmetry relates their sites."]}, "run_times": {"this_property": ["Our DFT code, r²SCAN+U single point with Bader charges (50 atoms, 70 k-points, spin-polarised): 6.3 min on 16 vCPUs (AMD EPYC)."]}}